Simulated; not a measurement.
{"formula": "Pd6Zn5As", "space_group": "Immm", "property": "optical response and colour of a metal", "method": {"name": "r²SCAN", "program": "dft", "known_error": "In our tests on 21 metals, its reflectance near 633 nm missed the measured one by 4 percentage points in the median, but by 19 to 28 in copper, TiN and AuAl₂, and in an earlier test by 38 in VN."}, "notes": ["The spectrum is that of independent particles, without local fields or spin–orbit coupling. The free electrons' damping isn't calculated, but taken as 0.1 eV. The transitions between bands are smeared by 0.1 eV, and their lifetimes, which would smooth peaks and dips, are left out.", "A reflectance is a flat surface's at normal incidence, and the colour is that of its mirror reflection in daylight. They and ε are means over polarisations. The film is free-standing and has that mean ε, and the sunlight is AM1.5G. The sphere is far smaller than the wavelength, and a value for a range is a mean over photon energy.", "The lowest plasmon is taken as the first energy at which ε₁ rises through zero with an ε₂ under 2, or under 5 if that zero is sharp."], "structure": {"cell": {"a": 4.29, "b": 6.196, "c": 12.887}, "sites": [["Pd", "4g", 0, 0.2522, 0], ["Pd", "8l", 0, 0.2476, 0.3343], ["Zn", "2b", 0, 0.5, 0.5], ["Zn", "4i", 0, 0, 0.1658], ["Zn", "4j", 0.5, 0, 0.3253], ["As", "2c", 0.5, 0.5, 0]], "relaxed_in": "r²SCAN", "starting_structure": "a calculated one from the Alexandria database"}, "values": {"unscreened_plasma_energy_of_free_electrons_eV": 4.71, "least_unscreened_plasma_energy_over_polarisations_eV": 3.39, "polarisation_of_plasmon_and_onset": "along b", "lowest_plasmon_eV": null, "interband_onset_eV": null, "reflectance_percent": {"450 nm": 47, "550 nm": 56, "633 nm": 67, "650 nm": 70}, "permittivity_at_633_nm": {"ε1": -9.4, "ε2": 9.3}, "interband_ε2": {"0.5 eV": 118, "0.75 eV": 81, "1 eV": 44, "1.25 eV": 26, "1.5 eV": 17, "2 eV": 8.9, "3 eV": 7.7, "5 eV": 6.9}, "plasmonic_quality_−ε1/ε2_at_633_nm": 1.0, "colour_CIELAB": {"L*": 80, "a*": 5, "b*": 10, "C*": 11}, "sunlight_absorbed_by_an_opaque_piece_percent": 31, "daylight_through_a_10_nm_film_percent": 41, "width_of_hyperbolic_range_eV": 0.0, "absorption_of_a_small_sphere_in_water_um2_per_um3": {"400 to 700 nm": 28, "700 to 1350 nm": 3.5}, "mean_interband_ε2_from_800_to_2500_nm": 52}, "ground_state": {"method": "r²SCAN", "program": "dft", "energy_above_hull_meV_per_atom": 67, "magnetic_order": "none"}, "notes_on_the_results": {"notes": ["The free electrons' plasma energy is 4.71 eV (5.1 along a, 5.4 along b and 3.4 along c). The plasmon is given for light polarised along b, where the crystal conducts best. That polarisation's ε₁ first rises through zero at 3.37 eV, but with an ε₂ of 6.6 that is too damped to count as a plasmon. That polarisation has no plasmon up to 24 eV.", "For light polarised along b, the ε₂ of the transitions between bands is already over 1 at 0.3 eV, the lowest energy that is looked at, so no onset is given.", "At 633 nm, depending on the polarisation, it reflects 63% along a, 71% along b and 68% along c, a contrast of 8 points.", "The absorption of a small sphere of it in water has no strong, clear peak between 0.5 and 5 eV. The sphere's plasmon needs ε₁ near −3.5 and a small ε₂.", "From 3.37 eV to 3.91 eV, ε₁ is negative for one polarisation and positive for another, and that is the widest of several such stretches. But to count as hyperbolic it has to be larger in size than ε₂ in both, and no such range is 0.05 eV wide. Within that stretch it comes nearest at 3.81 eV, where ε is 0.41 + 6.7i along a, 0.26 + 6.6i along b and −0.42 + 6.5i along c."]}, "run_times": {"this_property": ["r²SCAN single point with independent-particle optics (12 atoms, 360 k-points, 180-point k-mesh for the optics, 176 bands, k·p interpolation between the k-points): 4.0 min on 4 vCPUs (Intel Xeon)."]}}